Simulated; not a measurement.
{"property": "binding energies and charge levels of a defect pair", "host": "bixbyite In₂O₃", "formula": "In2O3", "space_group": "Ia-3", "defect": "Sn on a site of In next to an interstitial H", "symbol": "Sn_In–H_i", "method": "The defects' values and the gaps are calculated by DFT, and not measured. The main ones are the hybrid HSE06's, with PBE0's and r²SCAN's beside them where those were obtained. The program is the DFT code, a plane-wave PAW code, at 420 eV, with one mean-value k-point in each supercell. In every functional the cell is held at r²SCAN's lattice, and the host's sites and the distances between them are r²SCAN's. At each charge r²SCAN relaxed many starts in the small cell (sites, bonds made or broken, spins and random moves), and the best of those in the main cell. HSE06 then relaxed the best few at the charges that might be stable, with further starts where a carrier might settle on one atom. PBE0, whose gap is wider, relaxed HSE06's lowest states again. Charged cells have Kumagai and Oba's correction (Phys. Rev. B 89, 195205), by our own code, with the static permittivity. Band edges are the perfect crystal's in the same functional, a hybrid's from a coarse mesh plus r²SCAN's change to a fine one, and they aren't shifted to the measured gap. As a check of the size, r²SCAN's lowest structures were relaxed again in the large cell. There is no spin–orbit coupling, dispersion term or vibrational energy. Each run's spin is collinear and fixed. Open shells with no net spin were tried only on dangling bonds in a covalent crystal, or where some moments had turned over by themselves. Holes on separate anions were mostly tried only with parallel spins, so their net spin is undecided.", "known_error": "Against 60 measured levels of pairs, most of them in Si and none a deep one in an oxide, this method's HSE06 missed by 0.09 eV on average and by at most 0.42, so close levels or spins may be in the wrong order, and 14 of the 60 came out metastable or at or beyond a band's edge. Against 18 measured binding energies HSE06 missed by 0.21 eV on average and by at most 0.74, nearly always binding too strongly. Other functionals' values weren't checked against measurements. Levels in wide-gap oxides and nitrides are probably less sure, since they move with the share of exact exchange. The large cell moved about 95% of r²SCAN's levels and bindings by 0.09 eV or less, though it tends to move a layered host's further. Searching 61 defects again, with three times the random moves, found a lower state in HSE06 for 5 of them, by 0.2 to 0.5 eV, and at 7 of 183 stable charges.", "definitions": "The two parts are nearest neighbours of their kinds of site, and an interstitial lies beside its partner or on an atom beside it. A binding energy is the separate parts' energy less the pair's, so it's positive where they attract. At a fixed charge the parts share it in the cheapest way that their counted states allow, which may leave a hole (h⁺) or an electron (e⁻) to the crystal. At a given Fermi level each has its own stable charge, and electrons come and go at that level. A neutral defect is the lowest of its neutral state and its charged ones with their carriers given to the crystal, at the band's edge or self-trapped. Each charge has the lowest sites, shape and spin that were found for it, so a level may join states on unlike sites. Levels are thermodynamic. Stable charges, structures and unlabelled values are HSE06's. A level at or just beyond an edge is of a localised state, and may lie inside the real gap, above all where HSE06's is too narrow. Another functional's values are for the same charges, from its own valence band, and may lie outside its own gap. They're left out where no such state was obtained in it, or its lowest isn't counted. A state isn't counted if a carrier has over 30% of its weight spread on the far half of the atoms, so shallow, hydrogen-like levels are missing, and such a donor or acceptor shows as charged across the gap. Nor is one in which the host breaks down at an extreme charge, by joining its anions with more holes than the parts bring or by further atoms leaving their sites, though most that have a milder charge's shape do count, as do most pairs with v_O at +2. Such states weren't searched in full. A state's energy is its cell's less the perfect cell's, with its electrons exchanged at the valence band's top and no reservoir for its atoms. Its nearest atoms are in Å from its middle. An atom's moment is the spin in its share of the cell, which can be a neighbour's dangling bond's. A small v is a vacancy.", "band_gap_eV": {"HSE06": 2.6, "PBE0": 3.3, "r2SCAN": 1.66}, "binding_energies": {"at_fixed_charge": [{"reaction": "Sn_In(+1) + H_i(+1) → Sn_In–H_i(+2)", "binding_eV": {"HSE06": -0.31, "PBE0": -0.31, "r2SCAN": -0.32, "r2SCAN_in_the_large_cell": -0.32}}], "by_fermi_level_in_HSE06": [{"fermi_level": "the host's own trapped hole's", "reaction": "Sn_In(+1) + H_i(+1) → Sn_In–H_i(+2)", "binding_eV": {"HSE06": -0.31}}, {"fermi_level": "mid-gap", "reaction": "Sn_In(+1) + H_i(+1) → Sn_In–H_i(+2)", "binding_eV": {"HSE06": -0.31}}, {"fermi_level": "the conduction band's bottom", "reaction": "Sn_In(+1) + H_i(+1) → Sn_In–H_i(+2)", "binding_eV": {"HSE06": -0.31}}], "between_neutral_defects_in_HSE06": {"binding_eV": {"HSE06": -0.31}, "with_their_carriers_in_the_crystal": ["Sn_In–H_i(+2)", "Sn_In(+1)", "H_i(+1)"]}}, "stable_charges_in_HSE06": [2], "charge_transition_levels": [], "parts_alone": {"Sn_In": {"stable_charges_in_HSE06": [1], "charge_transition_levels": []}, "H_i": {"stable_charges_in_HSE06": [1], "charge_transition_levels": []}}, "states": [{"method": "HSE06", "charge": 2, "stable_for_fermi_levels_eV": [0.0, 2.6], "net_spin_μB": 0, "structure": "One H lies between the sites, with 1 O at 0.98 Å. One Sn lies on a 6-fold site of In, with 6 O at 2.07 to 2.11 Å. Those two atoms are 2.88 Å apart.", "energy_eV": {"HSE06": -447.635}, "of_which_Kumagai_Oba_correction_eV": 0.598, "nearest_atoms": ["H -1.38 0.39 -0.10", "Sn 1.38 -0.39 0.10", "O -2.06 0.80 -0.68", "O -0.03 0.92 0.96", "O 2.73 -1.69 -0.80", "O 2.66 0.52 1.47", "O 2.25 0.98 -1.21", "O 0.47 -1.74 1.40", "O 0.05 -1.28 -1.26", "In -1.14 2.65 0.11", "O -2.34 -1.35 1.49", "In -3.79 -0.46 0.10", "In -1.50 -0.45 -2.53", "O -2.72 -1.80 -1.27", "In -0.84 -0.40 2.67", "In -1.19 -2.60 0.10"], "next_state_found": {"method": "HSE06", "higher_by_eV": {"HSE06": 0.06}, "net_spin_μB": 0, "structure": "One H lies between the sites, with 1 O at 0.98 Å. One Sn lies on a 6-fold site of In, with 6 O at 2.05 to 2.14 Å. Those two atoms are 3.00 Å apart."}}], "search": {"charges_tried": [0, 1, 2], "r2SCAN_relaxations_in_the_small_cell": 211, "r2SCAN_relaxations_in_the_main_cell": 17, "HSE06_relaxations": 4}, "host_crystal": {"lattice": "relaxed in r²SCAN", "primitive_cell_Å": ["5.0785 5.0785 5.0785", "5.0785 -5.0785 -5.0785", "-5.0785 5.0785 -5.0785"], "atoms_Å": ["In 0.0000 0.0000 0.0000", "In 0.0000 5.0785 0.0000", "In 0.0000 0.0000 -5.0785", "In 5.0785 0.0000 0.0000", "In -2.1945 5.0785 -2.5393", "In 7.2731 0.0000 -2.5393", "In 2.1945 0.0000 -2.5393", "In 2.8840 5.0785 -2.5393", "In 2.5393 2.8840 0.0000", "In 2.5393 2.1945 -5.0785", "In 7.6178 2.1945 0.0000", "In -2.5393 2.8840 -5.0785", "In 0.0000 2.5393 -7.2731", "In 5.0785 2.5393 2.1945", "In 5.0785 2.5393 -2.8840", "In 0.0000 2.5393 -2.1945", "O 0.9685 1.4232 -3.7361", "O 4.1100 3.6553 -1.3424", "O -0.9685 3.6553 -3.7361", "O 6.0471 1.4232 -1.3424", "O 0.9685 8.7339 -1.3424", "O 4.1100 -3.6553 -3.7361", "O -0.9685 6.5017 -1.3424", "O 6.0471 -1.4232 -3.7361", "O 1.3424 6.0471 -3.6553", "O 3.7361 -0.9685 -1.4232", "O 1.3424 4.1100 -1.4232", "O 3.7361 0.9685 -3.6553", "O 3.7361 6.0471 3.6553", "O 1.3424 -0.9685 -8.7339", "O 3.7361 4.1100 1.4232", "O 1.3424 0.9685 -6.5017", "O 1.4232 6.4210 0.9685", "O 3.6553 -1.3424 -6.0471", "O 3.6553 6.4210 -0.9685", "O 1.4232 -1.3424 -4.1100", "O 3.6553 3.7361 -4.1100", "O 1.4232 1.3424 -0.9685", "O 1.4232 3.7361 -6.0471", "O 3.6553 1.3424 0.9685"], "static_permittivity_in_r2SCAN_xx_yy_zz": [10.5, 10.5, 10.5], "supercells": {"small": {"atoms": 80, "nearest_image_Å": 10.2}, "main": {"atoms": 160, "nearest_image_Å": 14.4, "matrix": [[-1, 1, 0], [-1, -1, -2], [-1, -2, -1]], "k_point": [-0.02, 0.52, -0.25]}, "large": {"atoms": 320, "nearest_image_Å": 17.6}}}, "notes_on_the_results": {"notes_with_values_in_HSE06_unless_they_name_another_method": ["In HSE06 the host traps a hole by itself, 0.11 eV from the band's edge, so a further one that a defect holds no more than 0.05 eV deeper isn't counted."]}, "run_times": ["search of many r²SCAN relaxations, four at a time, in the small cell, 7 runs (80 to 81 atoms): 448 to 1,621 s each on 16 vCPUs (AMD EPYC).", "r²SCAN relaxation, in the main cell, 18 runs: 58 to 212 s each on 8 vCPUs (AMD EPYC).", "HSE06 band edges, in the primitive cell (40 atoms): 15 s on 32 vCPUs (AMD EPYC).", "r²SCAN band edges, in the primitive cell, 2 runs (40 atoms): 7 to 12 s each on 32 vCPUs (AMD EPYC).", "HSE06 relaxation, in the main cell, 5 runs: 6 to 8 s each on one H100.", "r²SCAN relaxation, in the large cell: 54 s on 32 vCPUs (AMD EPYC).", "r²SCAN relaxation, in the large cell: 7 s on one H100.", "PBE0 relaxation, in the main cell, 2 runs: 6 to 7 s each on one H100.", "PBE0 band edges, in the primitive cell (40 atoms): 12 s on 32 vCPUs (AMD EPYC)."]}